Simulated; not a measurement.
{"formula": "Li2CaHfF8", "space_group": "I-4", "property": "Seebeck coefficient against doping and temperature", "of": {"carriers": "electrons"}, "method": {"name": "Boltzmann equation at a constant relaxation time, on r²SCAN's bands with spin–orbit coupling", "program": "The DFT code and BoltzTraP2 26.3.1", "known_error": "In our only tests with gaps over 1 eV in r²SCAN, on three oxides and TiCoSb, whose gaps reach 2.2 eV, it fell short of all 14 measured coefficients, typically by a third."}, "notes": ["BoltzTraP2 interpolated the bands from 49 k-points that symmetry leaves distinct, and misses further points near the edges by about 1 meV.", "Each mass is that of one parabolic band with as many electrons and the same conductivity or Seebeck coefficient.", "The values without an axis are for grains of all orientations side by side.", "While one sign of carrier conducts, the coefficient depends on how the relaxation time changes with energy, and not on its length. The second set of values has scattering in proportion to the density of states, which in doped crystals missed measurements by more, nearly always falling short, and sometimes had the wrong sign.", "Doping only moves the Fermi level in the static crystal's bands, which is crude at 10²¹ per cm³. Phonon drag and polarons are left out, and whether the crystal can be so doped or so heated isn't calculated.", "The remaining notes are on the crystal's structure and ground state.", "The gap of a halide in r²SCAN is typically 25 to 35% too narrow, by our tests."], "caution": "Some of these results are doubtful; see the notes after them.", "structure": {"cell": {"a": 5.089, "c": 10.495}, "sites": [["Li", "2a", 0, 0, 0], ["Li", "2c", 0, 0.5, 0.25], ["Ca", "2b", 0, 0, 0.5], ["Hf", "2d", 0, 0.5, 0.75], ["F", "8g", 0.1468, 0.2874, 0.9112], ["F", "8g", 0.1843, 0.7856, 0.3203]], "relaxed_in": "r²SCAN", "starting_structure": "a measured one from the Crystallography Open Database"}, "values": {"net_doping_per_cm3": [1e+18, 1e+19, 1e+20, 1e+21], "seebeck_coefficient_microvolt_per_K": {"300 K": [-808, -610, -411, -209], "600 K": [-821, -622, -424, -220], "900 K": [-824, -625, -426, -223]}, "seebeck_coefficient_with_scattering_by_density_of_states_microvolt_per_K": {"300 K": [-784, -585, -387, -188], "600 K": [-813, -614, -416, -213], "900 K": [-820, -622, -423, -220]}, "seebeck_coefficient_by_axis_microvolt_per_K": {"a": {"300 K": [-807, -609, -410, -208], "600 K": [-820, -622, -423, -219], "900 K": [-823, -625, -426, -222]}, "c": {"300 K": [-824, -626, -427, -229], "600 K": [-835, -636, -437, -234], "900 K": [-834, -635, -436, -233]}}, "conductivity_over_relaxation_time_1e18_per_ohm_m_s": {"300 K": [0.00057, 0.0057, 0.057, 0.52], "600 K": [0.0003, 0.003, 0.03, 0.28], "900 K": [0.0002, 0.002, 0.02, 0.18]}, "conductivity_over_relaxation_time_by_axis_1e18_per_ohm_m_s": {"a": {"300 K": [0.00082, 0.0082, 0.081, 0.75], "600 K": [0.00042, 0.0042, 0.042, 0.39], "900 K": [0.00028, 0.0028, 0.028, 0.26]}, "c": {"300 K": [7.3e-05, 0.00073, 0.0073, 0.068], "600 K": [4.3e-05, 0.00043, 0.0043, 0.041], "900 K": [3.1e-05, 0.00031, 0.0031, 0.029]}}, "fermi_level_above_the_conduction_band_bottom_eV": {"300 K": [-0.21, -0.15, -0.09, -0.02], "600 K": [-0.45, -0.33, -0.21, -0.09], "900 K": [-0.7, -0.52, -0.34, -0.15]}, "conductivity_mass_in_electron_masses": {"300 K": [49, 49, 50, 54], "600 K": [95, 95, 95, 100], "900 K": [140, 140, 140, 150]}, "seebeck_mass_in_electron_masses": {"300 K": [11, 11, 11, 10], "600 K": [6.3, 6.3, 6.2, 5.7], "900 K": [4.3, 4.3, 4.3, 3.9]}, "highest_power_factor_over_relaxation_time_1e10_W_per_m_K2_s": {"300 K": 2.3, "600 K": 1.3, "900 K": 0.92}, "doping_at_that_power_factor_per_cm3": {"300 K": 1e+21, "600 K": 1e+21, "900 K": 1e+21}, "seebeck_coefficient_at_that_power_factor_microvolt_per_K": {"300 K": -209, "600 K": -220, "900 K": -223}, "gap_of_these_bands_eV": 7.79}, "ground_state": {"method": "r²SCAN", "program": "dft", "energy_above_hull_meV_per_atom": 0, "magnetic_order": "none"}, "notes_on_the_results": {"notes": ["The electrons are so heavy that they may hop rather than move in bands, which the calculation assumes.", "The bands have a gap of 7.79 eV, against a gap of 7.81 eV without spin–orbit coupling.", "Within 0.3 eV of their bottom, the conduction bands have minima at the zone-boundary point k = (0.5, 0.5, 0.5) (one valley, in one spin–orbit branch) and at the zone-boundary point k = (0.5, 0.5, 0) (one valley, in one spin–orbit branch, 0.01 eV higher). Here k is in the reciprocal axes of the conventional cell. Valleys with a barrier of under 15 meV between them count as one. Where the coupling parts the spins, a valley that is named for a point may lie beside it.", "The highest power factor is sought among the dopings of 10¹⁷ to 10²¹ per cm³ that give the coefficient the carriers' own sign, and leave the Fermi level within 0.5 eV of the gap. At 300, 600 and 900 K it is still rising at one of those limits."]}, "run_times": {"this_property": ["r²SCAN+SOC single point with band energies, 2 runs (12 atoms, 75 k-points): 13 s (bands at 40 k-points) and 18 s (bands at 49 k-points) on 16 vCPUs (AMD EPYC).", "BoltzTraP2, band interpolation and Boltzmann transport (12 atoms, 26 bands, 49 irreducible k-points): 9 s on 4 vCPUs (Intel Xeon).", "BoltzTraP2, band interpolation and search for valleys (12 atoms, 26 bands, 49 irreducible k-points): 3 s on 4 vCPUs (Intel Xeon).", "Together these used 9.1 vCPU-minutes."]}}